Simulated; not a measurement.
{"formula": "BaLaIr", "space_group": "R-3m", "property": "one free layer's structure and bands, and the energy to peel it off the crystal", "method": {"name": "r²SCAN+rVV10", "program": "dft", "known_error": "In our tests its exfoliation energies lay within the wide scatter of measurements for three crystals and 35% under the one measurement for a fourth, and of gapless layers only graphene has been compared, whose work function it put 0.3 eV too low."}, "notes": ["The layer is polar, so its work functions are for its lower face and then its upper one, by the heights in its structure.", "The layer's values leave out spin–orbit coupling.", "The layer was relaxed with about 14 Å of vacuum between its images, keeping its symmetry, and wasn't tested for distortions or unstable vibrations. Its cell is converged to about 0.3% by its stress, with any steps made between relaxations in fixed cells.", "The space group and the ground state are the bulk crystal's, as are the sizes of the errors in the later notes, though their warnings about the method hold for the layer too."], "caution": "Some of these results are doubtful; see the notes after them.", "structure": {"free_layer": {"layer_group_in_its_standard_setting": "p3m1", "cell": {"a": 4.321, "b": 4.321, "gamma": 120.0}, "columns": ["element", "x", "y", "height_Å"], "atoms": [["Ba", 0.0, 0.0, -1.552], ["La", 0.3333, 0.6667, 1.552], ["Ir", 0.6667, 0.3333, 0.27]], "relaxed_in": "r²SCAN+rVV10"}, "bulk_crystal": {"cell": {"a": 4.309, "c": 42.225}, "sites": [["Ba", "6c", 0, 0, 0.2161], ["La", "6c", 0, 0, 0.3757], ["Ir", "6c", 0, 0, 0.0736]], "relaxed_in": "r²SCAN+rVV10", "starting_structure": "a calculated one from the Alexandria database"}}, "values": {"exfoliation_energy_meV_per_Å2": 38.9, "exfoliation_energy_meV_per_atom": 208, "exfoliation_energy_from_a_better_stacking_meV_per_Å2": 42.4, "layer_band_gap_eV": 0.0, "layer_states_at_fermi_level_per_eV_per_atom": 0.94, "layer_work_function_eV": [2.39, 2.68], "layer_step_in_vacuum_level_eV": 0.29, "layer_magnetic_order": "none", "layer_thickness_between_outermost_nuclei_Å": 3.1, "layer_strain_when_freed_percent": 0.3, "layer_spacing_in_the_crystal_Å": 7.04, "shortest_contact_between_layers_Å": 4.36}, "ground_state": {"method": "r²SCAN+rVV10", "program": "dft", "energy_above_hull_meV_per_atom": 109, "magnetic_order": "none"}, "notes_on_the_results": {"notes": ["Those differ slightly, which adds to the error of any difference between the runs, and can by itself fail a check.", "By an estimate from runs of rigid layers, the crystal would gain 3.6 meV/Å² by sliding its layers to another stacking.", "The shortest contact between the crystal's layers is La–La, which may be partly a chemical bond, unlike those in the van der Waals crystals of our tests."]}, "run_times": {"this_property": ["r²SCAN+rVV10 single point, 8 runs (6 atoms, 845 k-points): 10 to 38 s each on 16 vCPUs (AMD EPYC), summing to 3.0 min.", "r²SCAN+rVV10 single point, 4 runs (3 atoms, 169 k-points, cell with vacuum): from 12 s to 86 s (spin-polarised) on 4 vCPUs (AMD EPYC), summing to 2.7 min.", "r²SCAN+rVV10 relaxation in a fixed cell, 3 runs (3 atoms, 169 k-points, cell with vacuum): from 39 s (3 steps) to 59 s (4 steps) on 4 vCPUs (AMD EPYC), summing to 2.4 min.", "r²SCAN+rVV10 single point with band energies (3 atoms, 169 k-points, bands at 111 k-points, cell with vacuum): 28 s on 4 vCPUs (AMD EPYC).", "Together these used 69 vCPU-minutes."]}}